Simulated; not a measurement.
{"material": "amorphous SiO₂/largely crystalline HfO₂ with an oxide layer of Zr, at 3.6×10¹⁴ cations/cm²", "family": "thinner and thicker dipole layers between amorphous silica and largely crystalline hafnia", "design": {"dopant": "Zr", "codopant": null, "share": 50, "cations": 4}, "added_cations_1e14_per_cm2": {"Zr": 3.63}, "method": "Learned potentials made this structure. NEP89 quenched the two films, and PET-MAD relaxed them, and then, with every mass set to 25 u, melted the middle of the stack at 5000 K, held it at 3200 K for 4.5 ps, cooled it to 1400 K in 9 ps and then to 100 K, and relaxed it. r²SCAN at 500 eV (PAW, Γ point, dipole correction) then relaxed it for up to 12 steps, towards 0.12 eV/Å. Atoms tagged 0 stayed where the potentials put them, and those tagged 2 moved as one body. The undoped stacks' and crystalline oxides' values were calculated beforehand in the DFT code, with the same PAW files. A threshold shift is the vacuum step of a blank, which is the same stack with a layer of HfO₂, less this stack's. The blank's layer has as many cations as this one. What HSE06 adds to the blank is taken from a blank with eight. No cell was tested for whether bonds still join the silica to the hafnia.", "check_against_measurements": "At this dose the method failed its check. With La, Al and Y, mean shifts from the blank were 0.165 V off, where predicting no shift gives 0.166, though the three came out in the measured order. From the stack with no layer, which wasn't the check's zero, they were 0.05 V off. The measured values were interpolated or scaled from other doses, and the other elements and quantities are unchecked at this one. No measured shift was compared for Zr.", "limits": "There is no silicon channel, gate metal or fixed charge, and the layer was put at the interface by hand. The potentials have no explicit long-range electrostatics. PET-MAD's energies favour large dipoles more than r²SCAN's do, so it probably exaggerates differences between layers. The slab's free faces can set its gap. The melt's height is fixed by an assumed volume for each oxide, which the added thickness mostly repeats.", "note": "This is one small glass. Its step scatters from glass to glass by 0.6 to 1.2 V, depending on the layer, so only the mean of many is a prediction. A state's shares are as the DFT code divides it among the atoms, and another division would give other shares.", "zero_of_the_shifts": "The blank only adds HfO₂ to HfO₂, which should shift nothing, yet its vacuum step lies 0.21 ± 0.05 V from that of the stack with no layer, for an unknown cause. So the zero of these shifts is unsure by about that much, and those from the blank were mostly more negative than the measured ones. This layer's mean shift is negative from the blank and positive from the stack with no layer, so the calculation doesn't show which way it moves a threshold.", "threshold_shift_of_all_cells_V": {"mean": -0.005, "standard_error": 0.066, "cells": 126, "mean_from_the_stack_with_no_layer": 0.207}, "r2SCAN": {"vacuum_step_hafnia_less_silica_eV": -1.774, "slab_gap_eV": 3.022, "highest_filled_state_shares": {"O": 0.95, "Si": 0.05, "Hf": 0.0, "Zr": 0.0}, "lowest_empty_state_shares": {"O": 0.31, "Si": 0.01, "Hf": 0.08, "Zr": 0.61}, "threshold_shift_V": -0.472, "largest_force_left_eV_per_angstrom": 0.111, "dopants": {"Zr": {"effective_coordination_number": 5.43, "oxygen_bond_angstrom": 2.09, "share_of_its_oxygens_on_Si": 0.35, "share_of_its_oxygens_on_Hf": 0.8}}, "Si_O_Si_bridges": 44, "oxygens_on_one_Si": 8, "O_O_bonds": 0}, "structure_from_the_learned_potentials": {"cell_angstrom": [10.5, 10.5, 28.0], "elements": "O O O O Si Si O Si Si Si Si O O Si O O O O Si O O O Si O O O Si Si O Si Si Si Si O O O O Si O O O Si O Si O O O O Si O O O O O O Si Si O Si O O O O O Si O O O O Si O O Hf O O O O O O O O O O O O O O Hf O Hf O Hf O O Hf O O O O O Hf Hf O Hf O O O O O Hf O Hf Hf Hf O Hf O Hf O Hf O O O O O O Hf Hf Hf O Hf O O O Hf Hf Hf O O O O Hf Hf O Zr O O O O O O O Zr O Zr Zr", "tags": "111001101011111101001001001001000101011101111011100000110100111010100101112111121122211222112212121121212222222112221212121211122212112121121112111111111111", "positions_angstrom": [[1.705, 1.863, 12.764], [8.086, 9.272, 14.826], [3.66, 2.732, 15.036], [1.158, 9.436, 7.453], [10.282, 9.322, 8.259], [6.902, 6.165, 12.716], [5.695, 2.266, 11.549], [3.871, 9.848, 6.767], [2.148, 0.555, 13.645], [7.702, 5.45, 6.718], [3.72, 0.27, 9.668], [3.839, 6.562, 10.946], [1.491, 3.056, 10.446], [8.859, 8.569, 13.6], [3.784, 0.394, 13.355], [0.861, 2.941, 15.426], [6.388, 6.367, 6.519], [10.298, 1.156, 11.126], [8.786, 3.986, 9.112], [4.925, 8.612, 6.597], [10.254, 4.644, 9.223], [4.45, 1.598, 9.088], [5.206, 7.167, 7.28], [8.091, 2.111, 12.73], [5.641, 7.363, 8.845], [8.546, 9.056, 5.679], [2.687, 6.027, 11.95], [4.771, 2.083, 7.575], [7.656, 3.997, 5.984], [1.164, 4.54, 9.934], [1.164, 9.407, 5.841], [3.706, 4.853, 8.175], [9.131, 0.048, 6.082], [4.893, 4.927, 9.303], [3.899, 6.18, 7.24], [8.354, 3.66, 10.619], [9.299, 10.493, 7.712], [8.543, 3.588, 12.258], [4.701, 8.446, 13.013], [5.699, 6.122, 13.85], [9.624, 7.906, 7.798], [9.298, 10.38, 10.982], [2.086, 7.281, 12.749], [6.9, 1.337, 11.876], [4.55, 9.998, 10.845], [0.422, 7.996, 5.433], [2.302, 0.624, 10.386], [6.396, 6.34, 11.186], [5.219, 6.327, 10.082], [3.931, 3.467, 7.344], [6.352, 2.299, 7.443], [4.395, 0.877, 6.532], [0.125, 0.099, 5.376], [2.744, 9.601, 5.582], [7.798, 0.469, 10.742], [1.316, 1.644, 11.15], [9.46, 7.758, 6.163], [9.175, 9.514, 12.337], [7.792, 2.586, 6.79], [8.871, 6.288, 5.943], [10.337, 8.04, 14.095], [1.424, 9.793, 12.956], [7.963, 7.309, 13.093], [8.246, 1.367, 5.8], [4.838, 9.923, 12.436], [8.867, 2.793, 8.001], [5.234, 9.536, 15.395], [2.251, 5.004, 8.874], [7.91, 5.144, 8.324], [1.368, 8.335, 13.691], [3.472, 9.816, 8.355], [10.084, 9.451, 9.865], [2.033, 2.282, 16.852], [1.057, 5.656, 15.245], [1.616, 9.521, 22.622], [3.027, 4.822, 13.017], [2.417, 8.431, 14.95], [0.467, 5.816, 18.157], [5.69, 4.557, 16.693], [6.859, 6.023, 22.624], [3.374, 9.56, 18.883], [3.688, 0.831, 16.87], [1.931, 7.771, 20.805], [9.674, 9.526, 22.572], [9.67, 6.03, 22.579], [6.194, 0.75, 16.808], [0.511, 2.759, 18.198], [5.711, 0.773, 22.193], [4.461, 4.28, 20.612], [8.303, 6.026, 21.102], [5.961, 9.369, 18.429], [4.704, 7.77, 18.556], [4.461, 0.773, 20.607], [7.187, 4.275, 20.809], [7.173, 5.981, 17.356], [7.186, 0.774, 20.808], [3.283, 6.066, 18.912], [4.417, 6.033, 22.57], [8.53, 6.017, 19.0], [0.939, 8.145, 17.357], [5.715, 4.275, 22.196], [4.838, 0.748, 18.531], [7.185, 7.775, 20.811], [4.414, 4.249, 18.468], [1.934, 0.773, 20.805], [9.713, 0.775, 20.618], [9.673, 2.524, 22.573], [6.86, 9.525, 22.624], [1.932, 4.277, 20.799], [3.049, 9.522, 21.088], [4.418, 9.526, 22.562], [9.804, 0.926, 18.442], [4.516, 7.675, 14.879], [0.468, 0.773, 22.2], [9.712, 4.277, 20.62], [5.711, 7.774, 22.197], [8.654, 1.07, 16.863], [0.469, 4.274, 22.2], [1.1, 0.438, 17.677], [0.466, 7.772, 22.203], [6.001, 7.425, 16.423], [1.615, 6.02, 22.623], [9.053, 9.55, 18.904], [1.616, 2.527, 22.616], [8.389, 4.328, 16.981], [3.366, 2.429, 18.947], [7.268, 2.543, 16.993], [3.052, 6.024, 21.091], [8.301, 9.525, 21.101], [4.418, 2.525, 22.561], [9.775, 4.259, 18.52], [6.86, 2.524, 22.62], [8.362, 7.687, 17.09], [1.923, 0.547, 15.23], [8.303, 2.524, 21.099], [9.815, 7.685, 18.453], [3.05, 2.526, 21.086], [5.839, 2.612, 18.459], [8.518, 2.549, 18.983], [9.714, 7.772, 20.618], [2.789, 4.201, 17.205], [2.079, 6.161, 16.871], [7.017, 9.3, 16.493], [4.46, 7.773, 20.609], [4.827, 4.357, 14.766], [3.715, 5.858, 15.443], [6.239, 0.136, 12.915], [7.532, 4.695, 12.896], [3.51, 7.82, 16.953], [6.291, 2.661, 15.108], [10.023, 3.944, 12.806], [1.336, 5.541, 11.181], [4.987, 1.122, 15.092], [5.828, 6.034, 18.789], [1.129, 4.16, 13.964], [2.3, 9.561, 16.833]]}, "structure_after_r2SCAN": {"cell_angstrom": [10.5, 10.5, 28.0], "elements": "O O O O Si Si O Si Si Si Si O O Si O O O O Si O O O Si O O O Si Si O Si Si Si Si O O O O Si O O O Si O Si O O O O Si O O O O O O Si Si O Si O O O O O Si O O O O Si O O Hf O O O O O O O O O O O O O O Hf O Hf O Hf O O Hf O O O O O Hf Hf O Hf O O O O O Hf O Hf Hf Hf O Hf O Hf O Hf O O O O O O Hf Hf Hf O Hf O O O Hf Hf Hf O O O O Hf Hf O Zr O O O O O O O Zr O Zr Zr", "tags": "111001101011111101001001001001000101011101111011100000110100111010100101112111121122211222112212121121212222222112221212121211122212112121121112111111111111", "positions_angstrom": [[1.807, 1.847, 12.646], [8.275, 9.251, 14.653], [3.873, 2.685, 14.834], [1.158, 9.436, 7.453], [10.282, 9.322, 8.259], [7.094, 6.132, 12.585], [5.763, 2.344, 11.743], [3.871, 9.848, 6.767], [2.275, 0.526, 13.499], [7.702, 5.45, 6.718], [3.765, 0.249, 9.643], [3.974, 6.516, 10.883], [1.571, 2.944, 10.244], [9.036, 8.537, 13.445], [3.897, 0.346, 13.21], [1.084, 2.94, 15.25], [6.388, 6.367, 6.519], [10.33, 1.193, 11.028], [8.786, 3.986, 9.112], [4.925, 8.612, 6.597], [10.25, 4.65, 9.311], [4.45, 1.598, 9.088], [5.206, 7.167, 7.28], [8.229, 2.063, 12.713], [5.641, 7.363, 8.845], [8.546, 9.056, 5.679], [2.866, 5.951, 11.89], [4.771, 2.083, 7.575], [7.656, 3.997, 5.984], [1.199, 4.468, 9.928], [1.164, 9.407, 5.841], [3.706, 4.853, 8.175], [9.131, 0.048, 6.082], [4.949, 4.88, 9.247], [3.899, 6.18, 7.24], [8.34, 3.59, 10.595], [9.299, 10.493, 7.712], [8.658, 3.536, 12.211], [4.854, 8.404, 12.838], [5.894, 6.145, 13.698], [9.624, 7.906, 7.798], [9.319, 10.429, 10.911], [2.241, 7.239, 12.6], [6.98, 1.375, 11.877], [4.712, 10.014, 10.738], [0.422, 7.996, 5.433], [2.354, 0.513, 10.393], [6.567, 6.23, 11.06], [5.334, 6.262, 10.023], [3.931, 3.467, 7.344], [6.352, 2.299, 7.443], [4.395, 0.877, 6.532], [0.125, 0.099, 5.376], [2.744, 9.601, 5.582], [7.812, 0.52, 10.687], [1.371, 1.596, 11.054], [9.46, 7.758, 6.163], [9.267, 9.57, 12.256], [7.792, 2.586, 6.79], [8.871, 6.288, 5.943], [10.503, 7.99, 13.917], [1.555, 9.76, 12.812], [8.168, 7.277, 12.902], [8.246, 1.367, 5.8], [4.961, 9.893, 12.318], [8.867, 2.793, 8.001], [5.451, 9.518, 15.22], [2.251, 5.004, 8.874], [7.91, 5.144, 8.324], [1.535, 8.299, 13.538], [3.472, 9.816, 8.355], [10.101, 9.454, 9.85], [2.317, 2.277, 16.64], [1.272, 5.655, 15.013], [1.927, 9.529, 22.334], [3.292, 4.769, 12.943], [2.601, 8.399, 14.772], [0.728, 5.82, 17.904], [5.93, 4.574, 16.441], [7.169, 6.031, 22.337], [3.654, 9.557, 18.618], [3.967, 0.814, 16.609], [2.241, 7.778, 20.517], [9.984, 9.534, 22.284], [9.981, 6.038, 22.292], [6.496, 0.747, 16.547], [0.782, 2.765, 17.964], [6.022, 0.781, 21.905], [4.771, 4.288, 20.324], [8.613, 6.034, 20.815], [6.228, 9.386, 18.217], [4.996, 7.751, 18.276], [4.771, 0.781, 20.319], [7.497, 4.283, 20.521], [7.428, 5.957, 17.086], [7.496, 0.782, 20.521], [3.578, 6.082, 18.635], [4.727, 6.041, 22.282], [8.802, 6.004, 18.719], [1.184, 8.153, 17.124], [6.025, 4.282, 21.909], [5.129, 0.759, 18.251], [7.495, 7.783, 20.523], [4.699, 4.258, 18.178], [2.244, 0.781, 20.517], [10.024, 0.782, 20.331], [9.983, 2.532, 22.286], [7.17, 9.533, 22.337], [2.242, 4.285, 20.511], [3.359, 9.53, 20.801], [4.728, 9.534, 22.274], [10.074, 0.94, 18.16], [4.722, 7.662, 14.711], [0.779, 0.78, 21.912], [10.023, 4.285, 20.332], [6.021, 7.782, 21.909], [8.979, 1.135, 16.55], [0.779, 4.281, 21.912], [1.396, 0.446, 17.523], [0.777, 7.78, 21.915], [6.209, 7.428, 16.269], [1.926, 6.027, 22.335], [9.277, 9.559, 18.611], [1.926, 2.534, 22.328], [8.663, 4.328, 16.686], [3.654, 2.422, 18.662], [7.55, 2.547, 16.704], [3.362, 6.032, 20.804], [8.611, 9.533, 20.813], [4.729, 2.533, 22.273], [10.042, 4.261, 18.231], [7.17, 2.532, 22.333], [8.61, 7.659, 16.82], [2.062, 0.525, 15.077], [8.614, 2.532, 20.811], [10.061, 7.685, 18.174], [3.36, 2.534, 20.799], [6.121, 2.617, 18.174], [8.787, 2.556, 18.702], [10.024, 7.779, 20.331], [3.032, 4.207, 16.982], [2.326, 6.172, 16.618], [7.245, 9.284, 16.312], [4.771, 7.781, 20.321], [5.017, 4.315, 14.502], [3.948, 5.839, 15.256], [6.341, 0.124, 12.863], [7.703, 4.671, 12.879], [3.752, 7.826, 16.719], [6.496, 2.68, 14.88], [10.162, 3.873, 12.667], [1.487, 5.333, 11.262], [5.25, 1.101, 14.826], [6.127, 6.022, 18.556], [1.305, 4.12, 13.782], [2.553, 9.571, 16.64]]}, "run_times": ["melt and quench of 2 cells with the learned potential PET-MAD, 64 runs (156 atoms): 1,876 to 5,556 s each on 4 vCPUs (AMD EPYC, Intel Xeon).", "r²SCAN relaxation, 128 runs (156 atoms): 100 to 693 s each on 16 vCPUs (AMD EPYC, Intel Xeon).", "HSE06 single point, 4 runs (156 atoms): 367 to 879 s each on 16 vCPUs (AMD EPYC, Intel Xeon)."]}